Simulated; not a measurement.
{"formula": "Ag3IrCl8", "space_group": "C222", "property": "magnetic ground state among collinear orders", "method": {"name": "r²SCAN+rVV10", "program": "dft", "known_error": "On oxides and halides that come out as metals without a U in our tests, it told rightly whether a magnet has a net moment or is an antiferromagnet in 25 of 44, and gave moments to 32 of 38 that have no magnetic order. Its competing phases and elements may have used any of our builds. Put on one zero, their energies agreed within 0.13 meV per atom in nine of ten, but about one magnetic run in fifty ended in another state."}, "notes": ["The moments are spins alone, and a site's is that within a sphere whose radius is about 0.4 of its atom's shortest bond.", "A label such as Ag1 counts that element's sites, in the structure's order.", "The values with spin–orbit coupling rest on a further run, with no atom moved and the spins started along c. All the others leave it out.", "Without a U, r²SCAN+rVV10 can turn an insulating oxide or halide with moments into a metal.", "r²SCAN+rVV10 can give a metal moments that are too large, or that the real one lacks, and can choose the wrong order."], "caution": "Some of these results are doubtful; see the notes after them.", "structure": {"cell": {"a": 6.956, "b": 10.858, "c": 7.581}, "sites": [["Ag", "2a", 0, 0, 0], ["Ag", "4k", 0.25, 0.25, 0.7549], ["Ir", "2d", 0, 0, 0.5], ["Cl", "4g", 0, 0.2267, 0], ["Cl", "4h", 0, 0.2148, 0.5], ["Cl", "8l", 0.2396, -0.003, 0.7154]], "relaxed_in": "r²SCAN+rVV10", "starting_structure": "a calculated one from the Alexandria database"}, "values": {"magnetic_order": "antiferromagnetic", "kind_of_order_is_decided_in_this_method": true, "net_moment_μB_per_formula_unit": 0.0, "site_moments_μB": {"Ag1": [0.27, -0.27], "Cl1": [0.1, -0.1], "Cl3": [0.04, -0.04]}, "with_spin_orbit": {"sizes_of_spin_moments_μB": {"Ag": {"from": 0.01, "to": 0.24}}}, "without_it_on_the_same_k_points": {"sizes_of_spin_moments_μB": {"Ag": {"from": 0.0, "to": 0.27}}}, "list_of_orders": [{"order": "the ground state's order (spins opposed in half of the Ag1–Ag1 pairs at 6.45 Å)", "energy_meV_per_magnetic_atom": -7.6}, {"order": "spins opposed in all of the Ag1–Ag1 pairs at 6.45 Å (0.2 μB on Ir)", "energy_meV_per_magnetic_atom": 0.0}, {"order": "parallel spins (0.2 μB on Ir)", "energy_meV_per_magnetic_atom": 0}, {"order": "no moments", "energy_meV_per_magnetic_atom": 25}]}, "ground_state": {"method": "r²SCAN+rVV10", "program": "dft", "energy_above_hull_meV_per_atom": 2}, "notes_on_the_results": {"notes": ["By their coarse meshes of k-points, the list's energies can be several meV off.", "Spins are opposed in half of the Ag1–Ag1 pairs at 6.45 Å and in all at 6.96 Å. The spins form alternating (111) layers, 4.6 Å apart.", "This is the lowest state found from nine collinear starts. The list's distances and energies, per magnetic atom, are from rougher runs with fewer k-points, on the structure relaxed from parallel spins. With the full k-points, and relaxed only where that promised a gain, this state lies 5.4 meV per magnetic atom below parallel spins. Relaxing this order promised next to no gain, so its structure is the one to which the parallel start relaxed. The atoms that count as magnetic here are 1/3 of the Ag.", "Spin–orbit coupling takes the ground state's density of states at the Fermi level from 0.32 to 0.42 per eV per atom."]}}